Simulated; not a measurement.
{"formula": "SrHfO3", "space_group": "I4/mcm", "property": "pair of antisites", "of": {"defect": "Hf and Sr on each other's sites", "charge": 0}, "method": {"name": "r²SCAN supercell, relaxed in a fixed cell", "program": "dft", "known_error": "It wasn't checked against measurement; in seven tests a larger cell changed it by up to 0.34 eV, and may change it by more where the two atoms aren't neighbours or leave their sites."}, "notes": ["Two nearby atoms of unlike elements, from among Hf and Sr, were exchanged in a supercell of 60 atoms that repeats every 10.0 Å, and all atoms were relaxed in the fixed cell.", "Only the neutral defect was calculated, though in a crystal with a gap a charged one may cost less.", "The values leave out spin–orbit coupling.", "The remaining notes are on the crystal's structure and ground state.", "A real form can lie above another if it is made at high pressure or temperature. DFT can also misrank two forms, as r²SCAN puts rutile above anatase, and hcp Co above bcc.", "The gap in r²SCAN is typically 20 to 30% too narrow, by our tests.", "With spin–orbit coupling a gap in r²SCAN is usually too narrow, so it needn't be nearer the real one than the gap without."], "caution": "The crystal's structure or ground state is in some doubt; see the notes after the results.", "structure": {"cell": {"a": 5.742, "c": 8.295}, "sites": [["Sr", "4b", 0, 0.5, 0.25], ["Hf", "4c", 0, 0, 0], ["O", "4a", 0, 0, 0.25], ["O", "8h", 0.1958, 0.6958, 0]], "relaxed_in": "r²SCAN", "starting_structure": "a calculated one from the Materials Project"}, "values": {"energy_to_exchange_two_nearby_atoms_eV": 4.3}, "ground_state": {"method": "r²SCAN", "program": "dft", "energy_above_hull_meV_per_atom": 7, "magnetic_order": "none"}, "notes_on_the_results": {"notes": ["The pair is Hf–Sr (3.54 Å), whose exchange takes 4.30 eV.", "The mean distance to the atoms that were nearest to each site goes from 2.08 to 2.36 Å with Sr on Hf's site (6 O, which end at 2.28 to 2.44 Å) and from 2.74 to 2.54 Å with Hf on Sr's site (8 O, which end at 2.02 to 3.44 Å). The distances that shorten by 0.4 Å or more, to under 3.6 Å, are 1 Hf–O from 2.87 to 2.02 Å, 2 Hf–O from 2.61 to 2.04 Å, 1 Hf–O from 2.87 to 2.13 Å, 1 Hf–O from 2.61 to 2.16 Å, 1 O–Sr from 3.23 to 2.61 Å, 1 O–Sr from 3.23 to 2.80 Å and 15 more, which may include new bonds. Besides, 2 O move by 0.8 to 0.9 Å.", "The crystal's gap in r²SCAN is 4.70 eV, and the swap leaves no level deep in it, and no free electrons or holes. Its filled levels lie up to about 0.2 eV above the valence band.", "The swap is set against the supercell relaxed without it, which lies 0.12 eV under the undistorted crystal. A learned potential (PET-OMat) gave DFT its first guess. It finds the crystal itself ready to distort, as DFT does, so it didn't look for other minima, and one may be lower.", "The remaining notes are on the crystal's structure and ground state.", "The crystal lies 7 meV per atom above another structure of this formula, one from the Materials Project in space group Pnma."]}, "run_times": {"this_property": ["The learned potential PET-OMat, relaxations of a supercell with an antisite pair (60 atoms, 1 defect position): 51 s on 16 vCPUs (Intel Xeon).", "r²SCAN relaxation in a fixed cell, 2 runs (60 atoms, 8 k-points): 32 s (6 steps) and 38 s (5 steps) on 16 vCPUs (AMD EPYC).", "r²SCAN single point, 4 runs (60 atoms): from 32 s (8 k-points, spin-polarised) to 48 s (3×3×3 k-mesh) on 16 vCPUs (AMD EPYC), summing to 2.7 min.", "r²SCAN single point, 2 runs (10 atoms): 7 s (48 k-points) and 14 s (162 k-points) on 4 vCPUs (Intel Xeon 6975P-C).", "Together these used 77 vCPU-minutes.", "Its runs, timed or not, include those on the perfect crystal."]}}